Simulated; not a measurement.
{"formula": "Ta3Nb2Ru", "space_group": "Imma", "property": "orbital make-up of the electronic states", "method": {"name": "r²SCAN, with Löwdin's projections of the states", "program": "our DFT code", "known_error": "In our tests on 61 crystals, our DFT code and VASP agreed within 0.05 eV on a centre and 1 point on a share nine times in ten, but another choice of orbitals often changes a share by 10 to 60% of itself, and typically moves a centre by 0.1 eV, or by 0.3 for an early metal's d and 0.7 for a metal's p."}, "notes": ["Our DFT code projects the states on free atoms' orbitals, made orthogonal by Löwdin's method, and our own script averages over energy, so counts and shares are approximate.", "A shell's centre is the mean energy of the middle 80% of its filled states, over all its element's atoms, and its marks are the means around their 10% and 90% points. Its count includes its share of the bonds, so a formally empty shell has one too.", "Energies are from the Fermi level, and states are counted down to −12 eV, or −17 for Ta 5d and Nb 4d. A shell may have gaps between its marks, so its centre is a mean and needn't be a level. Weight in a distant band can pull a mark far out, and the centre too.", "Densities of states are of both spins, and are converged to about 5%, except beside narrow peaks and in dips. Those at the Fermi level are averaged over about 0.1 eV, so beside a steep edge they take in its tail.", "The rest of the states lies in shells that aren't named, such as most elements' outer s, or in no orbital, as between the atoms. Most metals' empty p shells aren't projected on, so their neighbours' counts and shares take in part of that weight.", "These states are calculated without spin–orbit coupling, which would split Ta 5d."], "values": {"filled_shells": {"Ta 5d": {"electrons_per_atom": 3.9, "centre_eV": -2.09, "lower_mark_eV": -4.1, "upper_mark_eV": -0.5}, "Nb 4d": {"electrons_per_atom": 4.4, "centre_eV": -1.83, "lower_mark_eV": -3.9, "upper_mark_eV": -0.4}, "Ru 4d": {"electrons_per_atom": 7.2, "centre_eV": -2.88, "lower_mark_eV": -4.4, "upper_mark_eV": -1.2}}, "states_at_the_fermi_level_per_eV_per_atom": 0.77, "mean_states_per_eV_per_atom_in_ranges_from_the_fermi_level": {"−1.5 to 0 eV": 1.19, "−0.3 to 0 eV": 0.94, "0 to 0.3 eV": 0.63, "0 to 1.5 eV": 0.64}, "shares_at_the_fermi_level_percent": {"Ta 5d": 39, "Nb 4d": 38, "Ru 4d": 8, "the rest": 15}, "states_at_the_fermi_level_per_eV_per_atom_of_its_element": {"Ta 5d": 0.61, "Nb 4d": 0.87, "Ru 4d": 0.37}}, "structure": {"cell": {"a": 4.583, "b": 6.541, "c": 13.696}, "sites": [["Ta", "4a", 0, 0, 0], ["Ta", "8h", 0, 0.0072, 0.331], ["Nb", "4e", 0, 0.25, 0.5005], ["Nb", "4e", 0, 0.25, 0.8324], ["Ru", "4e", 0, 0.25, 0.1682]], "relaxed_in": "r²SCAN", "starting_structure": "a calculated one from the Open Quantum Materials Database"}, "ground_state": {"method": "r²SCAN", "program": "our DFT code", "energy_above_hull_meV_per_atom": 14, "magnetic_order": "none"}, "notes_on_the_results": {"notes": ["Within 1.5 eV of the Fermi level the density of states, per eV and atom and averaged over about 0.1 eV, is highest (1.37) at −0.85 eV. Within 1.5 eV of the Fermi level it is lowest (0.39) at +0.85 eV."]}, "run_times": {"this_property": ["Our DFT code, r²SCAN single point with density of states (12 atoms, 8×8×8 k-mesh, 15×15×15 k-mesh for the density of states): 64 s on 16 vCPUs (AMD EPYC)."]}}